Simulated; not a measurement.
{"series": "direct exchange between the top two layers, as the top layers change (dopant: Bi; crystal: Si; face: (001)-2×1; cover: none)", "what_changes": "the top layers", "about": "These values are gathered from the members' own records, and the series may have further members that aren't given here. A pair of members is compared in the methods that have both. The methods disagree on it if two put it in opposite orders, each by more than any stated margin, and it's otherwise too close to tell if one is within that margin. Signs are counted likewise. A percentage is null where the mean size is within the margin. Agreement between methods doesn't show that they're right.", "quantities": [{"quantity": "the barrier from the lowest earlier minimum on the surface to the saddle, in eV", "methods_and_checks": ["Plane-wave PAW DFT on slabs in the DFT code, with no zero-point terms. A learned potential proposed the structures, r²SCAN+rVV10 converged them, and any other method is a single point on those. This sort of step hasn't been checked against measurements. Where 17 of our saddles' energies from the gas were set against experiments, mostly for small molecules on silicon and metals, r²SCAN+rVV10 was off by 0.38 eV on average (70% of their mean size), and too low in 16. On the same structures the error was 0.30 eV (55%) in rev-vdW-DF2, 0.28 eV (51%) in RPBE. RPBE has no dispersion term, so can put a state that dispersion binds, as it does a large adsorbed molecule, far too high. The methods' agreement is therefore also counted without it."], "members": [{"member": "the crystal's own", "r²SCAN+rVV10": 0.71, "HSE06-D3(BJ)": 0.84, "rev-vdW-DF2": 0.57, "RPBE": 0.52}, {"member": "with its top layer of Ge", "note": "Its own record lists a doubt. ", "r²SCAN+rVV10": 0.67, "HSE06-D3(BJ)": 0.83, "rev-vdW-DF2": 0.52, "RPBE": 0.56}], "agreement": {"margin": 0.03, "all methods but RPBE": {"on_each_member's_sign": {"agree": 2, "disagree": 0}, "on_each_pair's_order": {"agree": 0, "disagree": 0, "too_close_to_tell": 1}}, "all methods": {"on_each_member's_sign": {"agree": 2, "disagree": 0}, "on_each_pair's_order": {"agree": 0, "disagree": 1}}, "HSE06-D3(BJ) against r²SCAN+rVV10": {"on_each_member's_sign": {"agree": 2, "disagree": 0}, "on_each_pair's_order": {"agree": 0, "disagree": 0, "too_close_to_tell": 1}, "mean_difference": 0.145, "mean_absolute_difference_as_percent_of_the_mean_size": 21.0, "mean_absolute_difference_in_changes_between_members_as_percent_of_their_mean_size": 75.0}, "rev-vdW-DF2 against r²SCAN+rVV10": {"on_each_member's_sign": {"agree": 2, "disagree": 0}, "on_each_pair's_order": {"agree": 1, "disagree": 0}, "mean_difference": -0.145, "mean_absolute_difference_as_percent_of_the_mean_size": 21.0, "mean_absolute_difference_in_changes_between_members_as_percent_of_their_mean_size": 25.0}, "RPBE against r²SCAN+rVV10": {"on_each_member's_sign": {"agree": 2, "disagree": 0}, "on_each_pair's_order": {"agree": 0, "disagree": 1}, "mean_difference": -0.15, "mean_absolute_difference_as_percent_of_the_mean_size": 21.7, "mean_absolute_difference_in_changes_between_members_as_percent_of_their_mean_size": 200.0}}}, {"quantity": "the largest rise on the whole way from the reactants to the products, any desorption included, in eV", "methods_and_checks": ["Plane-wave PAW DFT on slabs in the DFT code, with no zero-point terms. A learned potential proposed the structures, r²SCAN+rVV10 converged them, and any other method is a single point on those. This sort of step hasn't been checked against measurements. Where 17 of our saddles' energies from the gas were set against experiments, mostly for small molecules on silicon and metals, r²SCAN+rVV10 was off by 0.38 eV on average (70% of their mean size), and too low in 16. On the same structures the error was 0.30 eV (55%) in rev-vdW-DF2, 0.28 eV (51%) in RPBE. RPBE has no dispersion term, so can put a state that dispersion binds, as it does a large adsorbed molecule, far too high. The methods' agreement is therefore also counted without it."], "members": [{"member": "the crystal's own", "r²SCAN+rVV10": 0.71, "HSE06-D3(BJ)": 0.84, "rev-vdW-DF2": 0.57, "RPBE": 0.52}, {"member": "with its top layer of Ge", "note": "Its own record lists a doubt. ", "r²SCAN+rVV10": 0.67, "HSE06-D3(BJ)": 0.83, "rev-vdW-DF2": 0.52, "RPBE": 0.56}], "agreement": {"margin": 0.03, "all methods but RPBE": {"on_each_member's_sign": {"agree": 2, "disagree": 0}, "on_each_pair's_order": {"agree": 0, "disagree": 0, "too_close_to_tell": 1}}, "all methods": {"on_each_member's_sign": {"agree": 2, "disagree": 0}, "on_each_pair's_order": {"agree": 0, "disagree": 1}}, "HSE06-D3(BJ) against r²SCAN+rVV10": {"on_each_member's_sign": {"agree": 2, "disagree": 0}, "on_each_pair's_order": {"agree": 0, "disagree": 0, "too_close_to_tell": 1}, "mean_difference": 0.145, "mean_absolute_difference_as_percent_of_the_mean_size": 21.0, "mean_absolute_difference_in_changes_between_members_as_percent_of_their_mean_size": 75.0}, "rev-vdW-DF2 against r²SCAN+rVV10": {"on_each_member's_sign": {"agree": 2, "disagree": 0}, "on_each_pair's_order": {"agree": 1, "disagree": 0}, "mean_difference": -0.145, "mean_absolute_difference_as_percent_of_the_mean_size": 21.0, "mean_absolute_difference_in_changes_between_members_as_percent_of_their_mean_size": 25.0}, "RPBE against r²SCAN+rVV10": {"on_each_member's_sign": {"agree": 2, "disagree": 0}, "on_each_pair's_order": {"agree": 0, "disagree": 1}, "mean_difference": -0.15, "mean_absolute_difference_as_percent_of_the_mean_size": 21.7, "mean_absolute_difference_in_changes_between_members_as_percent_of_their_mean_size": 200.0}}}, {"quantity": "the reaction energy, in eV", "methods_and_checks": ["Plane-wave PAW DFT on slabs in the DFT code, with no zero-point terms. A learned potential proposed the structures, r²SCAN+rVV10 converged them, and any other method is a single point on those. This sort of step hasn't been checked against measurements. Where 17 of our saddles' energies from the gas were set against experiments, mostly for small molecules on silicon and metals, r²SCAN+rVV10 was off by 0.38 eV on average (70% of their mean size), and too low in 16. On the same structures the error was 0.30 eV (55%) in rev-vdW-DF2, 0.28 eV (51%) in RPBE. RPBE has no dispersion term, so can put a state that dispersion binds, as it does a large adsorbed molecule, far too high. The methods' agreement is therefore also counted without it."], "members": [{"member": "the crystal's own", "note": "The program warned of one of its states in HSE06-D3(BJ).", "r²SCAN+rVV10": -1.61, "HSE06-D3(BJ)": -1.55, "rev-vdW-DF2": -1.43, "RPBE": -1.49}, {"member": "with its top layer of Ge", "note": "Its own record lists a doubt.", "r²SCAN+rVV10": -1.16, "HSE06-D3(BJ)": -1.08, "rev-vdW-DF2": -0.98, "RPBE": -1.02}], "agreement": {"margin": 0.03, "all methods but RPBE": {"on_each_member's_sign": {"agree": 2, "disagree": 0}, "on_each_pair's_order": {"agree": 1, "disagree": 0}}, "all methods": {"on_each_member's_sign": {"agree": 2, "disagree": 0}, "on_each_pair's_order": {"agree": 1, "disagree": 0}}, "HSE06-D3(BJ) against r²SCAN+rVV10": {"on_each_member's_sign": {"agree": 2, "disagree": 0}, "on_each_pair's_order": {"agree": 1, "disagree": 0}, "mean_difference": 0.07, "mean_absolute_difference_as_percent_of_the_mean_size": 5.1, "mean_absolute_difference_in_changes_between_members_as_percent_of_their_mean_size": 4.4}, "rev-vdW-DF2 against r²SCAN+rVV10": {"on_each_member's_sign": {"agree": 2, "disagree": 0}, "on_each_pair's_order": {"agree": 1, "disagree": 0}, "mean_difference": 0.18, "mean_absolute_difference_as_percent_of_the_mean_size": 13.0, "mean_absolute_difference_in_changes_between_members_as_percent_of_their_mean_size": 0.0}, "RPBE against r²SCAN+rVV10": {"on_each_member's_sign": {"agree": 2, "disagree": 0}, "on_each_pair's_order": {"agree": 1, "disagree": 0}, "mean_difference": 0.13, "mean_absolute_difference_as_percent_of_the_mean_size": 9.4, "mean_absolute_difference_in_changes_between_members_as_percent_of_their_mean_size": 4.4}}}]}